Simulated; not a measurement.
{"formula": "Ba4Nb4O11", "space_group": "Cmmm", "property": "electric field gradients and quadrupole couplings", "method": {"name": "r²SCAN", "program": "dft", "known_error": "In our tests on 74 crystals, none a known magnet or with a U, 83 quadrupole couplings lay typically 10% from the measured ones, but small ones can be far off, and in four salts with nearly degenerate d orbitals Fe's Mössbauer splittings were mostly 1.6 to 3 times too large."}, "notes": ["The gradients are those of the magnetic state, whose order, uneven filling of the orbitals or slight distortion can give a site a gradient or an asymmetry that the structure's symmetry forbids. An NQR line leaves out the hyperfine field of that order, which would split it.", "The remaining notes are on the crystal's structure and ground state.", "Without a U, r²SCAN can turn an insulating oxide or halide with moments into a metal.", "r²SCAN can give a metal moments that are too large, or that the real one lacks, and can choose the wrong order."], "caution": "Some of these results are doubtful; see the notes after them.", "values": {"sites": null}, "structure": {"cell": {"a": 8.184, "b": 8.239, "c": 8.186}, "sites": [["Ba", "8o", 0.2508, 0, 0.2497], ["Nb", "4i", 0, 0.2503, 0], ["Nb", "4j", 0, 0.2506, 0.5], ["O", "2a", 0, 0, 0], ["O", "2b", 0.5, 0, 0], ["O", "2c", 0.5, 0, 0.5], ["O", "4e", 0.25, 0.25, 0], ["O", "4f", 0.25, 0.25, 0.5], ["O", "8n", 0, 0.2467, 0.2512]], "relaxed_in": "r²SCAN", "starting_structure": "a calculated one from the Open Quantum Materials Database"}, "ground_state": {"method": "r²SCAN", "program": "dft", "energy_above_hull_meV_per_atom": 93, "magnetic_order": "antiferromagnetic", "kind_of_order_is_decided_in_this_method": false}, "notes_on_the_results": {"notes": ["The gradients are for atoms at rest. Vzz is the tensor's principal value of largest size, in 10²¹ V/m², and η its asymmetry. C_Q is the size of eQVzz/h, for ⁹³Nb, which has spin 9/2 and Q = −320 mb (Stone, IAEA, INDC(NDS)-0833, 2021). A site's number counts its element's sites in the structure's order. None is given as a value, since a gradient at Nb didn't settle.", "The gradient at Nb1 didn't settle, since its Vzz of about −0.36 changes by 0.88 on a coarser mesh of k-points.", "At Nb2, Vzz = +6.00 along b (towards a neighbouring O) and η = 0.05, so ⁹³Nb has C_Q = 46.5 MHz and its highest NQR line at 7.74 MHz.", "By Löwdin's projections, Nb2's d orbitals hold 3.44 electrons, and dxy + dx²−y² − (dxz + dyz)/2 − dz² is −0.26, with z along the axis of Vzz. These counts move charge from anions to cations, so they compare only between sites with like neighbours, and to about 0.03 electron. A positive imbalance makes Vzz more positive, but uneven p orbitals, which aren't counted, often outweigh it.", "Vzz at other sites: Ba −0.53 (with η = 0.95, so of unsure sign), O1 −1.71 (with η = 0.84, so of unsure sign), O2 −0.90, O3 +2.67 (with η = 0.83, so of unsure sign), O4 +0.73, O5 +1.29, O6 +0.82 (with η = 0.99, so of unsure sign).", "At another element's site that isn't called unsure, a coarser mesh of k-points may change the gradient by up to a quarter, or by 0.04 × 10²¹ V/m² where it is small.", "The remaining notes are on the crystal's structure and ground state.", "The magnetic order is undecided, since the lowest states are too close to rank with confidence."]}, "run_times": {"this_property": ["r²SCAN single point with electric field gradients, 2 runs (38 atoms, spin-polarised): 83 s (96 k-points) and 2.1 min (200 k-points) on 16 vCPUs (AMD EPYC).", "r²SCAN single point (38 atoms, 200 k-points, spin-polarised): 3.1 min on 16 vCPUs (AMD EPYC).", "Together these used 1.8 vCPU-hours."]}}